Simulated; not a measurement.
{"formula": "PtTe2", "space_group": "Cmcm", "property": "orbital make-up of the electronic states", "method": {"name": "r²SCAN+rVV10, with Löwdin's projections of the states", "program": "our DFT code", "known_error": "In our tests on 61 crystals, our DFT code and VASP agreed within 0.05 eV on a centre and 1 point on a share nine times in ten, but another choice of orbitals often changes a share by 10 to 60% of itself, and typically moves a centre by 0.1 eV, or by 0.3 for an early metal's d and 0.7 for a metal's p."}, "notes": ["Our DFT code projects the states on free atoms' orbitals, made orthogonal by Löwdin's method, and our own script averages over energy, so counts and shares are approximate.", "A shell's centre is the mean energy of the middle 80% of its filled states, over all its element's atoms, and its marks are the means around their 10% and 90% points. Its count includes its share of the bonds, so a formally empty shell has one too.", "Energies are from the Fermi level, and states are counted down to −12 eV, or −17 for Te 5s and Te 5p. A shell may have gaps between its marks, so its centre is a mean and needn't be a level. Weight in a distant band can pull a mark far out, and the centre too.", "Densities of states are of both spins, and are converged to about 5%, except beside narrow peaks and in dips. Those at the Fermi level are averaged over about 0.1 eV, so beside a steep edge they take in its tail.", "The rest of the states lies in shells that aren't named, such as most elements' outer s, or in no orbital, as between the atoms. Most metals' empty p shells aren't projected on, so their neighbours' counts and shares take in part of that weight.", "These states are calculated without spin–orbit coupling, which would split Pt 5d and Te 5p."], "values": {"filled_shells": {"Pt 5d": {"electrons_per_atom": 8.8, "centre_eV": -3.85, "lower_mark_eV": -5.7, "upper_mark_eV": -2.1}, "Te 5s": {"electrons_per_atom": 1.9, "centre_eV": -11.92, "lower_mark_eV": -13.4, "upper_mark_eV": -6.4}, "Te 5p": {"electrons_per_atom": 4.1, "centre_eV": -3.86, "lower_mark_eV": -6.6, "upper_mark_eV": -1.0}}, "states_at_the_fermi_level_per_eV_per_atom": 0.33, "mean_states_per_eV_per_atom_in_ranges_from_the_fermi_level": {"−1.5 to 0 eV": 0.43, "−0.3 to 0 eV": 0.34, "0 to 0.3 eV": 0.36, "0 to 1.5 eV": 0.47}, "shares_at_the_fermi_level_percent": {"Te 5p": 66, "Pt 5d": 22, "Te 5s": 5, "the rest": 7}, "states_at_the_fermi_level_per_eV_per_atom_of_its_element": {"Pt 5d": 0.22, "Te 5s": 0.025, "Te 5p": 0.32}}, "structure": {"cell": {"a": 3.993, "b": 12.808, "c": 5.81}, "sites": [["Pt", "4c", 0, 0.1675, 0.25], ["Te", "4c", 0, 0.531, 0.25], ["Te", "4c", 0, 0.8049, 0.25]], "relaxed_in": "r²SCAN+rVV10", "starting_structure": "a calculated one from the Alexandria database"}, "ground_state": {"method": "r²SCAN+rVV10", "program": "our DFT code", "energy_above_hull_meV_per_atom": 69, "magnetic_order": "none"}, "notes_on_the_results": {"notes": ["Within 1.5 eV of the Fermi level the density of states, per eV and atom and averaged over about 0.1 eV, is highest (0.61) at +1.25 eV. Within 1.5 eV of the Fermi level it is lowest (0.33) at the Fermi level.", "The remaining notes are on the crystal's structure and ground state.", "The crystal lies 69 meV per atom above another structure of this formula, a measured one (COD 1537197) in space group P-3m1."]}, "run_times": {"this_property": ["Our DFT code, r²SCAN+rVV10 single point with density of states (6 atoms, 486 k-points, 3,468-point k-mesh for the density of states): 48 s on 16 vCPUs (Intel Xeon)."]}}